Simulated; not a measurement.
{"series": "Capture at the (0/-1) level of Sb on a cation's site, in several hosts", "what_changes": "the host", "about": "These values are gathered from the members' own records, and the series may have further members that aren't given here. A pair of members is compared in the methods that have both. The methods disagree on it if two put it in opposite orders, each by more than any stated margin, and it's otherwise too close to tell if one is within that margin. Signs are counted likewise. A percentage is null where the mean size is within the margin. Agreement between methods doesn't show that they're right.", "quantities": [{"quantity": "the level above the valence band, in eV", "methods_and_checks": ["DFT, in supercells of 120 to 224 sites, with the screened hybrid HSE06, r²SCAN with 1/ε∞ of exact exchange (DD-r²SCAN), the middle-range hybrid HISS and plain r²SCAN. Each has its own band edges and its own curves, along the line between the two charges' minima. A small v is a vacancy. HSE06's levels passed their lab check, missing 55 measured ones, mostly in Si, Ge and GaN, by 0.13 eV on average (10% of the gap), while HISS's and r²SCAN's failed it. HSE06's differences within a host missed by 0.14 eV, nearly their own mean size, its only three in oxides were about 0.4 eV too shallow, and no gate oxide or silicon nitride was checked."], "members": [{"member": "Sb_Zn in zinc-blende ZnTe", "note": "Its own record has further notes.", "DD-r²SCAN": 1.74, "HISS": 1.82, "r²SCAN": 1.36}, {"member": "Sb_Ga in zinc-blende GaP", "note": "Its own record has further notes. It's outside the gap in r²SCAN.", "HSE06": 2.15, "DD-r²SCAN": 2.15, "HISS": 2.4, "r²SCAN": 1.85}, {"member": "Sb_La in hexagonal La₂O₃", "note": "-1 is never the stable charge.", "HSE06": 4.57, "DD-r²SCAN": 5.06, "HISS": 5.21, "r²SCAN": 3.89}, {"member": "Sb_Zr in monoclinic ZrO₂", "note": "0 is never the stable charge.", "HSE06": 2.79, "DD-r²SCAN": 3.23, "HISS": 3.36, "r²SCAN": 2.19}, {"member": "Sb_Hf in Hf₀.₅Zr₀.₅O₂ in hafnia's polar orthorhombic form, with Hf and Zr in alternate (001) planes", "note": "0 is never the stable charge.", "HSE06": 2.9, "DD-r²SCAN": 3.34, "HISS": 3.51, "r²SCAN": 2.23}, {"member": "Sb_Si in orthorhombic Si₂N₂O", "HSE06": 3.28, "DD-r²SCAN": 4.25, "HISS": 3.86, "r²SCAN": 2.64}, {"member": "Sb_Hf in hafnon, HfSiO₄", "note": "0 is never the stable charge.", "HSE06": 3.15, "DD-r²SCAN": 3.94, "HISS": 3.77, "r²SCAN": 2.46}, {"member": "Sb_Si in α-quartz SiO₂", "note": "Its own record has further notes.", "HSE06": 4.12, "DD-r²SCAN": 5.89, "HISS": 4.83, "r²SCAN": 3.28}, {"member": "Sb_Al in α-Al₂O₃", "HSE06": 6.8, "DD-r²SCAN": 7.81, "HISS": 7.45, "r²SCAN": 6.03}]}, {"quantity": "the mean of the two charges' relaxation energies, in eV", "methods_and_checks": ["DFT, in supercells of 120 to 224 sites, with the screened hybrid HSE06, r²SCAN with 1/ε∞ of exact exchange (DD-r²SCAN), the middle-range hybrid HISS and plain r²SCAN. Each has its own band edges and its own curves, along the line between the two charges' minima. A small v is a vacancy. These missed their lab check: 20 in HSE06, mostly in GaN, were too large by 0.17 eV on average (53% of their mean), as an offset and not a factor, though changes within a host were good to 28%."], "members": [{"member": "Sb_Zn in zinc-blende ZnTe", "note": "Its own record has further notes.", "DD-r²SCAN": 0.62, "HISS": 0.64}, {"member": "Sb_Ga in zinc-blende GaP", "note": "Its own record has further notes. HSE06's, DD-r²SCAN's, HISS's and r²SCAN's rest on an extended curve.", "HSE06": 0.28, "DD-r²SCAN": 0.32}, {"member": "Sb_La in hexagonal La₂O₃", "note": "-1 is never the stable charge. HSE06's, DD-r²SCAN's, HISS's and r²SCAN's rest on an extended curve.", "HSE06": 1.94, "DD-r²SCAN": 2.06, "HISS": 2.11, "r²SCAN": 1.73}, {"member": "Sb_Zr in monoclinic ZrO₂", "note": "0 is never the stable charge.", "HSE06": 1.14, "DD-r²SCAN": 1.22, "HISS": 1.3, "r²SCAN": 1.03}, {"member": "Sb_Hf in Hf₀.₅Zr₀.₅O₂ in hafnia's polar orthorhombic form, with Hf and Zr in alternate (001) planes", "note": "0 is never the stable charge.", "HISS": 1.32, "r²SCAN": 1.05}, {"member": "Sb_Si in orthorhombic Si₂N₂O", "HSE06": 1.31, "DD-r²SCAN": 1.38, "HISS": 1.41}, {"member": "Sb_Hf in hafnon, HfSiO₄", "note": "0 is never the stable charge.", "HSE06": 1.17, "HISS": 1.31}, {"member": "Sb_Si in α-quartz SiO₂", "note": "Its own record has further notes.", "HSE06": 1.48, "DD-r²SCAN": 1.6, "HISS": 1.6, "r²SCAN": 1.39}, {"member": "Sb_Al in α-Al₂O₃", "note": "HSE06's and r²SCAN's rest on an extended curve.", "HSE06": 1.82, "DD-r²SCAN": 2.07, "HISS": 2.02, "r²SCAN": 1.78}]}, {"quantity": "the classical barrier to capturing an electron, in eV, where the level is in the gap and the curves give one under 2.5", "methods_and_checks": ["DFT, in supercells of 120 to 224 sites, with the screened hybrid HSE06, r²SCAN with 1/ε∞ of exact exchange (DD-r²SCAN), the middle-range hybrid HISS and plain r²SCAN. Each has its own band edges and its own curves, along the line between the two charges' minima. A small v is a vacancy. These missed their lab check: half of 16 in HSE06 were 0.12 to 2.3 eV where the measured activation energy is under 0.09, so a high one doesn't show that the real capture is slow."], "members": [{"member": "Sb_Zn in zinc-blende ZnTe", "note": "Its own record has further notes.", "r²SCAN": 0.02}, {"member": "Sb_Ga in zinc-blende GaP", "note": "Its own record has further notes. DD-r²SCAN's rests on an extended curve.", "HSE06": 0.04, "DD-r²SCAN": 0.02, "HISS": 0.05}, {"member": "Sb_La in hexagonal La₂O₃", "note": "-1 is never the stable charge. HSE06's, DD-r²SCAN's, HISS's and r²SCAN's rest on an extended curve."}, {"member": "Sb_Zr in monoclinic ZrO₂", "note": "0 is never the stable charge."}, {"member": "Sb_Hf in Hf₀.₅Zr₀.₅O₂ in hafnia's polar orthorhombic form, with Hf and Zr in alternate (001) planes", "note": "0 is never the stable charge."}, {"member": "Sb_Si in orthorhombic Si₂N₂O"}, {"member": "Sb_Hf in hafnon, HfSiO₄", "note": "0 is never the stable charge."}, {"member": "Sb_Si in α-quartz SiO₂", "note": "Its own record has further notes."}, {"member": "Sb_Al in α-Al₂O₃", "note": "HSE06's and r²SCAN's rest on an extended curve.", "HSE06": 0.05, "DD-r²SCAN": 0.0, "HISS": 0.0, "r²SCAN": 0.08}]}, {"quantity": "the classical barrier to capturing a hole, in eV, where the level is in the gap and the curves give one under 2.5", "methods_and_checks": ["DFT, in supercells of 120 to 224 sites, with the screened hybrid HSE06, r²SCAN with 1/ε∞ of exact exchange (DD-r²SCAN), the middle-range hybrid HISS and plain r²SCAN. Each has its own band edges and its own curves, along the line between the two charges' minima. A small v is a vacancy. These missed their lab check: half of 16 in HSE06 were 0.12 to 2.3 eV where the measured activation energy is under 0.09, so a high one doesn't show that the real capture is slow."], "members": [{"member": "Sb_Zn in zinc-blende ZnTe", "note": "Its own record has further notes. HSE06's is not found, as too few points count."}, {"member": "Sb_Ga in zinc-blende GaP", "note": "Its own record has further notes. HSE06's is not found, as the level stops moving."}, {"member": "Sb_La in hexagonal La₂O₃", "note": "-1 is never the stable charge."}, {"member": "Sb_Zr in monoclinic ZrO₂", "note": "0 is never the stable charge."}, {"member": "Sb_Hf in Hf₀.₅Zr₀.₅O₂ in hafnia's polar orthorhombic form, with Hf and Zr in alternate (001) planes", "note": "0 is never the stable charge."}, {"member": "Sb_Si in orthorhombic Si₂N₂O", "note": "HSE06's rests on an extended curve."}, {"member": "Sb_Hf in hafnon, HfSiO₄", "note": "0 is never the stable charge."}, {"member": "Sb_Si in α-quartz SiO₂", "note": "Its own record has further notes."}, {"member": "Sb_Al in α-Al₂O₃", "note": "HSE06's is over 2.5."}]}]}